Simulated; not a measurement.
{"series": "Exchange of NMe2 in M(NMe2)2 with NH3, in the gas", "what_changes": "the central atom, M", "about": "These values are gathered from the members' own records, and the series may have further members that aren't given here. A pair of members is compared in the methods that have both. The methods disagree on it if two put it in opposite orders, each by more than any stated margin, and it's otherwise too close to tell if one is within that margin. Signs are counted likewise. A percentage is null where the mean size is within the margin. Agreement between methods doesn't show that they're right.", "quantities": [{"quantity": "the reaction's enthalpy at 298 K, in kJ/mol", "methods_and_checks": ["Single points, in Gaussian bases, on PBE0-D3(BJ) structures, with shared vibrational and spin–orbit terms. CCSD(T) is in a triple-zeta basis, with MP2's correction to quadruple zeta. A member may never have been made. The check that follows covers only the members that are marked as within it. On 30 measured exchange enthalpies (nearly all the mean, per ligand, of replacing all of a centre's halides, methyls or hydrides with HF or water), ωB97M-V is off by a mean of 5 kJ/mol (11%), and passes the marks that were set beforehand."], "members": [{"member": "Mg(NMe2)2", "ωB97M-V": -13.1, "PBE0-D3(BJ)": -9.6, "r²SCAN-D4": -10.5, "ωB97M(2)": -11.3, "CCSD(T)": -9.8}, {"member": "Zn(NMe2)2", "ωB97M-V": -8.7, "PBE0-D3(BJ)": -7.4, "r²SCAN-D4": -6.1, "ωB97M(2)": -6.0, "CCSD(T)": -2.8}, {"member": "Se(NMe2)2", "ωB97M-V": 14.9, "PBE0-D3(BJ)": 15.6, "r²SCAN-D4": 16.4, "ωB97M(2)": 18.0, "CCSD(T)": 19.1}, {"member": "Te(NMe2)2", "ωB97M-V": 9.5, "PBE0-D3(BJ)": 10.5, "r²SCAN-D4": 10.3, "ωB97M(2)": 12.9, "CCSD(T)": 14.2}], "agreement": {"margin": 4.0, "all methods": {"on_each_member's_sign": {"agree": 3, "disagree": 0, "too_close_to_tell": 1}, "on_each_pair's_order": {"agree": 5, "disagree": 0, "too_close_to_tell": 1}}, "PBE0-D3(BJ) against ωB97M-V": {"on_each_member's_sign": {"agree": 4, "disagree": 0}, "on_each_pair's_order": {"agree": 5, "disagree": 0, "too_close_to_tell": 1}, "mean_difference": 1.62, "mean_absolute_difference_as_percent_of_the_mean_size": 14.1, "mean_absolute_difference_in_changes_between_members_as_percent_of_their_mean_size": 8.5}, "r²SCAN-D4 against ωB97M-V": {"on_each_member's_sign": {"agree": 4, "disagree": 0}, "on_each_pair's_order": {"agree": 6, "disagree": 0}, "mean_difference": 1.87, "mean_absolute_difference_as_percent_of_the_mean_size": 16.2, "mean_absolute_difference_in_changes_between_members_as_percent_of_their_mean_size": 6.4}, "ωB97M(2) against ωB97M-V": {"on_each_member's_sign": {"agree": 4, "disagree": 0}, "on_each_pair's_order": {"agree": 6, "disagree": 0}, "mean_difference": 2.75, "mean_absolute_difference_as_percent_of_the_mean_size": 23.8, "mean_absolute_difference_in_changes_between_members_as_percent_of_their_mean_size": 5.1}, "CCSD(T) against ωB97M-V": {"on_each_member's_sign": {"agree": 3, "disagree": 0, "too_close_to_tell": 1}, "on_each_pair's_order": {"agree": 6, "disagree": 0}, "mean_difference": 4.52, "mean_absolute_difference_as_percent_of_the_mean_size": 39.2, "mean_absolute_difference_in_changes_between_members_as_percent_of_their_mean_size": 8.1}}}, {"quantity": "the saddle point's enthalpy over the separate reactants at 298 K, in kJ/mol", "methods_and_checks": ["Single points, in Gaussian bases, on PBE0-D3(BJ) structures, with shared vibrational and spin–orbit terms. CCSD(T) is in a triple-zeta basis, with MP2's correction to quadruple zeta. A member may never have been made. The check that follows covers only the members that are marked as within it. A check on 9 measured activation energies (of β-hydride elimination from alkyls of B, Al and Ga, and of the decay of SiH4, Si2H6 and GeH4) missed its marks, as only 5 gave a saddle in PBE0. With ωB97M-V added for such saddles, 9 of the same cases give one, and ωB97M-V is off by a mean of 10 kJ/mol (6.3%), and most on Si2H6, whose saddle lies under its products. Its changes between like molecules are 83% off, and too few are clear for a verdict. Any complex of the two reactants isn't calculated here. Where a Lewis acid meets a base such as NH3 or H2O, the barrier from their complex can be higher by 100 kJ/mol or more."], "members": [{"member": "Mg(NMe2)2", "note": "The saddle lies below the separate reactants, which first bind to each other. In enthalpy the saddle lies below the separate products, so parting those takes more than this barrier.", "ωB97M-V": -57.0, "PBE0-D3(BJ)": -70.6, "r²SCAN-D4": -74.4, "ωB97M(2)": -56.6, "CCSD(T)": -58.9}, {"member": "Zn(NMe2)2", "ωB97M-V": 3.8, "PBE0-D3(BJ)": -7.4, "r²SCAN-D4": -9.0, "ωB97M(2)": 4.2, "CCSD(T)": -2.1}, {"member": "Se(NMe2)2", "note": "PBE0-D3(BJ) gave no saddle here that could be followed down to both sides, so for this barrier the structures and vibrations of the saddle and the reactants are ωB97M-V's.", "ωB97M-V": 140.3, "PBE0-D3(BJ)": 125.9, "r²SCAN-D4": 116.6, "ωB97M(2)": 138.4, "CCSD(T)": 135.3}, {"member": "Te(NMe2)2", "ωB97M-V": 79.5, "PBE0-D3(BJ)": 61.8, "r²SCAN-D4": 55.1, "ωB97M(2)": 79.6, "CCSD(T)": 77.2}], "agreement": {"margin": 4.0, "all methods": {"on_each_member's_sign": {"agree": 3, "disagree": 1}, "on_each_pair's_order": {"agree": 6, "disagree": 0}}, "PBE0-D3(BJ) against ωB97M-V": {"on_each_member's_sign": {"agree": 3, "disagree": 0, "too_close_to_tell": 1}, "on_each_pair's_order": {"agree": 6, "disagree": 0}, "mean_difference": -14.2, "mean_absolute_difference_as_percent_of_the_mean_size": 20.3, "mean_absolute_difference_in_changes_between_members_as_percent_of_their_mean_size": 3.0}, "r²SCAN-D4 against ωB97M-V": {"on_each_member's_sign": {"agree": 3, "disagree": 0, "too_close_to_tell": 1}, "on_each_pair's_order": {"agree": 6, "disagree": 0}, "mean_difference": -19.6, "mean_absolute_difference_as_percent_of_the_mean_size": 27.9, "mean_absolute_difference_in_changes_between_members_as_percent_of_their_mean_size": 6.2}, "ωB97M(2) against ωB97M-V": {"on_each_member's_sign": {"agree": 3, "disagree": 0, "too_close_to_tell": 1}, "on_each_pair's_order": {"agree": 6, "disagree": 0}, "mean_difference": -0.25, "mean_absolute_difference_as_percent_of_the_mean_size": 1.0, "mean_absolute_difference_in_changes_between_members_as_percent_of_their_mean_size": 1.1}, "CCSD(T) against ωB97M-V": {"on_each_member's_sign": {"agree": 3, "disagree": 0, "too_close_to_tell": 1}, "on_each_pair's_order": {"agree": 6, "disagree": 0}, "mean_difference": -3.77, "mean_absolute_difference_as_percent_of_the_mean_size": 5.4, "mean_absolute_difference_in_changes_between_members_as_percent_of_their_mean_size": 2.2}}}]}